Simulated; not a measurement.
{"step": "CH2CH(CH2)O* → CH2CHCH2* + O*", "face": "Mo(111)", "about": "Part of a network of reactions for the thermal atomic layer deposition of Mo on itself. The slab was cut from the crystal at rev-vdW-DF2's lattice (a = 3.149 Å), and is 9.7 Å thick, with its lowest 50% of atoms held. In rev-vdW-DF2 its surface energy is 8% above that of the lowest face that was tried, (110). In rev-vdW-DF2's tests of this slab with Cl, CO and an adatom, a finer k-mesh than the energies' moved an energy of adsorption by up to 0.03 eV (1.5%), a wider cell (where the site was the same) by 0.010 eV (0.6%), and more held layers by 0.06 eV (3.7%), where the percentages are of those energies' mean size.", "method": "Plane-wave PAW DFT in our DFT code. rev-vdW-DF2 made the structures and vibrations, from starts that learned potentials proposed, and r²SCAN+rVV10, optB88-vdW and RPBE are single points on those structures. optB88-vdW is close kin to rev-vdW-DF2, so their agreement shows little, and RPBE has no dispersion, so it binds large fragments too weakly. A star marks what is adsorbed. Each fragment is alone in its cell on a clean face, where a film that grows is crowded and rough. Energies are electronic, with no zero-point energy unless they say so. The slab is Mo84, with its lowest 42 atoms held, in a cell of 1.20 nm² by 25 Å, with a dipole correction. Its k-mesh is 2×2 shifted for structures and 3×3 shifted for energies, which are extrapolated from a Gaussian smearing of 0.2 eV. Each energy had a search for lower electronic states. rev-vdW-DF2's also tested for a magnet, and the other methods have spin only where it found one. Wavenumbers are with the slab held still, so by the reduced mass the stretch of a bond to one of its atoms is too low, by up to about half where that atom is much the lighter. Reactants and products are each at their lowest found, and apart, from runs that aren't among those timed here. Atoms count as bonded within 1.22 times the sum of their covalent radii plus 0.1 Å, and hollows of different stacking aren't told apart.", "search": "The learned potential PET-MAD began 18 scans and 40 guesses with the bonds half made, and refined the lowest, which it also tried at 24 other places. Another learned potential climbed from 32 copies of the lowest tops. DFT tried 3 of the lowest paths, and a lower one may exist. Moves between sites and conformers are taken to be faster than the step. One calculator jumped between all these structures, which is the likely cause of any warning on its trajectory's energy.", "known_errors": ["Against 15 barriers of small molecules on Ru, Rh, Ir and NiAl, derived from measurements (three are those of functionals that match molecular beams, one of them RPBE), the mean absolute error was 0.41 eV (46% of the mean size) in rev-vdW-DF2, 0.50 (55%) in r²SCAN+rVV10, 0.35 (39%) in optB88-vdW and 0.16 (18%) in RPBE. On average rev-vdW-DF2 put the 7 from the gas 0.56 eV (77%) too low, the 5 splittings on the surface 0.29 eV (31%) too low and the 3 recombinations 0.28 eV (22%) too high. In rev-vdW-DF2, 29 differences between them of over 0.2 eV (0.87 on average) were 58% off, and 86% had the right sign. So rev-vdW-DF2 missed our pass mark (0.2 eV and 25%, with differences under 50% off and 85% right in sign). RPBE met it. Trends between faces are barely tested. No measured case had a halogen, a precursor or a large ligand, or was on Mo or a silicide.", "A random 162 steps were searched again on PET-MAD alone, about three times as hard and from another seed. In rev-vdW-DF2 its top was over 0.1 eV lower (about 14% of a typical barrier) in 24, and that much higher in 11. Only 10 of the lower ones were converged saddles that lead to the products, and those were at most 0.5 eV lower.", "As a test of the program alone, VASP made r²SCAN+rVV10 single points on the same structures for 1099 steps of smaller fragments without spin. Its barriers differed from our DFT code's by a mean 0.004 eV (0.6% of their mean size), and by at most 0.03."], "outcome": "The top is a saddle that was converged on DFT's forces, with a negative curvature along its mode. DFT relaxations from its two sides gave the structures before and after it. Those could stop at 0.05 eV/Å, so either may be a shelf and no true minimum.", "top_above_the_reactants_eV": {"rev-vdW-DF2": 0.37, "r²SCAN+rVV10": 0.44, "optB88-vdW": 0.31, "RPBE": 0.36, "range": "0.13 eV, 35% of their mean size (0.13 eV without RPBE)"}, "reaction_energy_eV": {"rev-vdW-DF2": -1.24, "r²SCAN+rVV10": -1.31, "optB88-vdW": -1.23, "RPBE": -1.07, "range": "0.24 eV, 20% of their mean size (0.08 eV without RPBE)", "signs": "agree"}, "rates": {"about": "By transition-state theory, at kT/h over the highest in free energy of the top and the two sides, with no tunnelling, diffusion or count of equivalent paths. Where two fragments meet, a constant is per site, and is to be multiplied by both coverages. The adsorbate's atoms vibrate harmonically on a rigid slab, with imaginary modes and those under 50 cm⁻¹ raised to that, which understates the entropy of what is loosely bound.", "°C": [200, 300, 400], "forward": {"rev-vdW-DF2_zero_point_change_to_the_top_eV": -0.05, "rev-vdW-DF2_prefactor_over_the_top_at_300_°C_per_s": "1.4e+13", "log10_rate_constant_per_s": {"rev-vdW-DF2": [9.6, 10.3, 10.8], "r²SCAN+rVV10": [8.9, 9.7, 10.3], "optB88-vdW": [10.3, 10.9, 11.3], "RPBE": [9.7, 10.4, 10.9], "range": [1.4, 1.2, 1.0], "range_without_RPBE": [1.4, 1.2, 1.0]}}, "backward": {"rev-vdW-DF2_zero_point_change_to_the_top_eV": -0.01, "rev-vdW-DF2_prefactor_over_the_top_at_300_°C_per_s": "5.3e+12", "log10_rate_constant_per_s": {"rev-vdW-DF2": [-4.4, -1.4, 0.7], "r²SCAN+rVV10": [-5.8, -2.6, -0.3], "optB88-vdW": [-3.5, -0.7, 1.3], "RPBE": [-2.4, 0.2, 2.1], "range": [3.4, 2.8, 2.4], "range_without_RPBE": [2.3, 1.9, 1.6]}}}, "in_rev-vdW-DF2": {"apart": {"CH2CH(CH2)O*": "C to 1 Mo (×2); O to 1 Mo", "CH2CHCH2*": "C to 1 Mo; C to 2 Mo (×2)", "O*": "O to 4 Mo"}, "along_the_path": {"before": {"eV_against_the_top_on_the_structures_mesh": -0.27, "parting_C4–O9_Å": 1.46, "bonded": "C to 1 Mo (×2); O to 2 Mo"}, "top": {"eV_against_the_top_on_the_structures_mesh": 0.0, "parting_C4–O9_Å": 1.84, "bonded": "C to 1 Mo (×2); O to 2 Mo"}, "after": {"eV_against_the_top_on_the_structures_mesh": -0.73, "parting_C4–O9_Å": 2.87, "bonded": "C to 1 Mo (×3); O to 2 Mo"}}, "at_the_top": {"bonds_to_the_slab_Å": {"C1–Mo(s)": [2.22], "C6–Mo(s)": [2.22], "O9–Mo(s)": [1.96, 2.03]}, "own_bonds_Å": {"C1–H2": 1.11, "C1–H3": 1.1, "C1–C4": 1.47, "C4–H5": 1.1, "C4–C6": 1.47, "C6–H7": 1.11, "C6–H8": 1.11}, "bader_charge_e": -1.4, "bader_charges_e": {"C1": -0.31, "H2": 0.01, "H3": -0.0, "C4": 0.17, "H5": 0.04, "C6": -0.31, "H7": 0.01, "H8": -0.0, "O9": -1.0}, "work_function_eV": {"clean": 4.27, "with_it": 4.12}, "d_band_centre_of_the_bonded_atoms_when_clean_eV": -0.12, "largest_move_of_a_slab_atom_Å": 0.13, "wavenumbers_cm-1": "420i 91 123 198 239 306 333 398 419 436 518 574 849 890 927 984 1100 1107 1162 1312 1368 1388 2882 2889 2947 2949 3014", "structure_Å": "C1 0.00 0.00 2.13; H2 -0.28 1.06 2.28; H3 -0.67 -0.66 2.71; C4 1.42 -0.24 2.39; H5 1.67 -0.93 3.20; C6 2.39 0.83 2.12; H7 1.95 1.84 2.29; H8 3.33 0.73 2.70; O9 1.87 -1.53 1.16; Mo(s) -0.95 -0.10 0.12; Mo(s) 3.20 1.35 0.12; Mo(s) 1.56 -0.62 -0.63; Mo(s) 2.41 -3.07 0.07"}}, "run_times": ["a search for a fragment's poses with the learned potential PET-MAD (93 atoms): 523 s on 16 vCPUs (Intel Xeon).", "a search for a step's saddles with the learned potential PET-MAD (93 atoms): 581 s on 16 vCPUs (Intel Xeon).", "rev-vdW-DF2 search for a saddle and its ends in our DFT code, with the learned potential PET-MAD choosing the steps (93 atoms): 1,881 s on 16 vCPUs (Intel Xeon).", "rev-vdW-DF2 relaxation of a slab in our DFT code (84 atoms): 71 s on 16 vCPUs (Intel Xeon).", "rev-vdW-DF2 single point on a slab in our DFT code, with a search for lower electronic states, 3 runs (84 to 93 atoms): 55 to 929 s each on 16 vCPUs (AMD EPYC, Intel Xeon).", "r²SCAN+rVV10 single point on a slab in our DFT code, with a search for lower electronic states, 2 runs (84 to 93 atoms): 183 to 484 s each on 16 vCPUs (AMD EPYC, Intel Xeon).", "optB88-vdW single point on a slab in our DFT code, with a search for lower electronic states, 2 runs (84 to 93 atoms): 81 to 86 s each on 16 vCPUs (AMD EPYC, Intel Xeon).", "RPBE single point on a slab in our DFT code, with a search for lower electronic states, 2 runs (84 to 93 atoms): 148 to 168 s each on 16 vCPUs (Intel Xeon).", "searches for saddles and their ends with a learned potential, and not DFT (93 atoms): 13 s on one shared H100.", "rev-vdW-DF2 force constants of an adsorbate by finite differences in our DFT code, 2 runs (93 atoms): 495 to 596 s each on 16 vCPUs (AMD EPYC)."]}